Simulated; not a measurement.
{"material": "Ni₃Sn₄ on AlGaN₂(000-1)", "family": "contacts to nitride semiconductors", "design": {"semiconductor": "AlGaN2", "face": "(000-1)", "contact": "Ni3Sn4"}, "name": "Ni₃Sn₄ on AlGaN₂(000-1)", "semiconductor": "AlGaN2", "semiconductor_face": "(000-1)", "contact": "Ni3Sn4", "contact_structure": "relaxed from COD 2106093", "contact_space_group": "C2/m", "spin": "none, so any magnetic order is left out", "terminating_element": null, "segregated_element": null, "method": "Periodic cells of alternating semiconductor and contact, each with two interfaces and its own orientation of the contact, which takes the strain. The learned potential PET-MAD chose each cell's endings and arrangement. Our DFT code then relaxed all but the semiconductor's middle in r²SCAN (PAW, 480 eV). A barrier joins r²SCAN's Fermi level to the bulk's HSE06 band edges through the electrostatic potential in that middle, with spin–orbit coupling in the valence edge. It is the named face's, and the interface energy is the mean of that face's and the opposite one's. The interface energy is against the bulk semiconductor and the strained contact, whose strain energy is the learned potential's, at the chemical potentials given, which are in the middle of any range that is left free, and against the pure element for any added atoms. That with no reservoir has each cell at the potentials that favour it least, of those that the two crystals allow with the difference between the two mixed elements held as given. A relaxation has settled once its forces are under 0.12 eV/Å and the next step promises under 0.03 eV, or once they are under 0.35 eV/Å and two steps have gained under 0.03 eV.", "check_against_measurements": {"summary": "This method failed its comparison with measurements on such contacts. Against published electron barriers of 13 contacts on GaN and AlN, it was 1.16 eV off (root mean square), though studies of n-type and p-type layers differ by more than that among themselves. Within one study, the difference between two contacts was 1.00 eV off, which is worse than the 0.42 eV of predicting none. AlGaN₂, BN, most compounds and interface energies are unchecked. That comparison came before the search was made to favour stoichiometric faces, and a rerun of most of its cases was still worse than predicting none. The calculated gaps of GaN and AlN are 3.15 and 5.61 eV, against a measured 3.43 (Liu et al., MRS Proceedings) and 6.02 (Physical Review B 82, 075208, 2010). So these values are this method's, and aren't known to be a real contact's.", "properties": {}}, "notes": ["across this face the ordered alloy is a stack of pure planes, and each face is tried with only three of its four endings, so which parent compound's layer the contact meets, and a surplus of up to a plane, needn't be a preference", "on this polar face the barrier is rough, as the potential's slope in the semiconductor's middle is followed in a straight line to the face", "every interface is clean and at 0 K; the search lets the outer 3 to 4 Å of each crystal mix, which for a reactive metal can take up most or all of the contact, as that may be only 11 Å thick", "the search is short and can miss the lowest arrangement, and the barriers have no image lowering or band bending", "the k-mesh is shifted to leave out the zone's centre, so states at a band's very edge aren't sampled; a negative barrier means that the Fermi level lies in the band, and its size is rough", "VASP supplied the band edges' small steps from the k-mesh to the true extrema, and the spin–orbit shift", "the two mixed elements' chemical potentials differ as the energies of formation of AlN and GaN do, or as nearly as the contact allows", "in choosing the cells, any more or less N than a stoichiometric face has was priced at whichever end of the semiconductor's range of chemical potentials favours it least", "AlGaN₂ is an ordered crystal, which stands for the alloy with equal parts", "the search could add or remove outer atoms, so the element that meets the contact needn't be the one that usually ends this face"], "electron_barrier_eV": 2.22, "hole_barrier_eV": 1.96, "hse06_band_gap_eV": 4.18, "interface_energy_J_per_m2": 2.01, "interface_energy_with_no_reservoir_J_per_m2": 2.09, "values_are": "means over the cells", "cells_without_a_result": 0, "barrier_standard_error_eV": 0.19, "barrier_standard_error_is": "from the 0.27 eV by which such a contact's cells usually scatter", "chemical_potentials_against_the_elements_eV": {"Al": -2.6, "Ga": -0.65, "N": -0.65, "Ni": -0.29, "Sn": -0.21}, "cells": [{"contact_face": "(100)", "contact_strains_percent": [4.6, 3.4], "area_angstrom2": 68.5, "formula": "Al40Ga32N72Ni19Sn30", "electron_barrier_eV": 2.2, "hole_barrier_eV": 1.98, "interface_energy_J_per_m2": 1.94, "rough_electron_barrier_at_the_opposite_face_eV": 0.73, "k_mesh": [6, 2, 1], "largest_force_eV_per_angstrom": 0.023, "relaxation_settled": true, "thickest_mixed_layer_angstrom": 0.0, "contact_atoms": 49, "contact_atoms_over_3.6_angstrom_from_the_semiconductors": 36, "structure_from_the_learned_potential": {"lattice_angstrom": [[4.718, 2.724, 0.0], [-6.291, 10.896, 0.0], [1.902, -2.221, 37.411]], "species": ["Sn", "Sn", "Sn", "Ni", "Ni", "Ni", "Ni", "Ni", "Ni", "Sn", "Sn", "Sn", "Sn", "Sn", "Sn", "Ni", "Al", "Al", "Al", "Al", "Al", "N", "N", "N", "N", "N", "N", "N", "N", "Al", "Al", "Al", "Ga", "Ga", "Ga", "Ga", "Ga", "N", "N", "Ga", "Ga", "N", "N", "N", "N", "N", "N", "Ga", "Al", "Al", "Al", "Al", "Al", "Al", "Al", "Al", "N", "N", "N", "N", "N", "N", "N", "N", "Ga", "Ga", "Ga", "Ga", "Ga", "Ga", "Ga", "Ga", "N", "N", "N", "N", "N", "N", "N", "N", "Al", "Al", "Al", "Al", "Al", "Al", "Al", "Al", "N", "N", "N", "N", "N", "N", "N", "N", "Ga", "Ga", "Ga", "Ga", "Ga", "Ga", "Ga", "Ga", "N", "N", "N", "N", "N", "N", "N", "N", "Al", "Al", "Al", "Al", "Al", "Al", "Al", "Al", "N", "N", "N", "N", "N", "N", "N", "N", "Ga", "Ga", "Ga", "Ga", "Ga", "Ga", "Ga", "Ga", "N", "N", "N", "N", "N", "N", "N", "N", "Al", "Al", "Al", "Al", "Al", "Al", "Al", "Al", "N", "N", "N", "N", "N", "N", "N", "N", "Ni", "Sn", "Sn", "Sn", "Sn", "Sn", "Sn", "Ni", "Ni", "Sn", "Sn", "Sn", "Sn", "Sn", "Sn", "Ni", "Ni", "Ni", "Ni", "Ni", "Ni", "Sn", "Sn", "Sn", "Sn", "Sn", "Sn", "Ni", "Ni", "Ni", "Sn", "Sn", "Sn"], "cartesian_positions_angstrom": [[-1.09, 10.896, -15.597], [1.011, 7.22, -15.576], [3.09, 3.596, -15.615], [0.596, 2.148, -15.169], [-3.541, 9.487, -15.067], [-1.422, 5.81, -15.064], [-3.193, 12.086, -14.545], [1.003, 4.803, -14.529], [-1.03, 8.492, -14.408], [-3.322, 7.167, -13.702], [-5.666, 10.704, -13.548], [-1.429, 3.352, -13.543], [1.698, 2.788, -13.048], [-0.233, 6.48, -12.889], [-2.364, 10.191, -12.896], [-0.146, 8.999, -12.008], [-6.229, 10.905, -10.547], [-1.531, 2.768, -10.546], [1.619, 2.746, -10.406], [-3.125, 10.869, -10.394], [-0.01, 5.475, -10.394], [-0.05, 9.048, -9.893], [3.216, 3.67, -9.984], [-4.684, 11.809, -9.924], [0.026, 3.655, -9.926], [-1.56, 11.828, -9.928], [1.604, 6.35, -9.927], [-3.194, 9.043, -9.868], [-1.626, 6.328, -9.865], [-0.023, 10.872, -10.455], [1.545, 8.159, -10.457], [-1.646, 8.127, -10.408], [3.177, 3.648, -7.952], [1.58, 0.91, -7.918], [0.007, 3.635, -7.918], [-1.569, 11.818, -7.918], [1.589, 6.349, -7.918], [-0.019, 10.888, -7.275], [1.558, 8.156, -7.275], [-3.164, 9.068, -7.881], [-1.591, 6.342, -7.88], [-1.591, 8.16, -7.272], [1.597, 2.736, -7.321], [0.009, 0.008, -7.294], [-1.559, 2.725, -7.294], [-3.139, 10.897, -7.298], [0.006, 5.45, -7.297], [-0.017, 9.067, -7.855], [-0.007, 10.896, -5.357], [-3.144, 10.9, -5.373], [1.571, 8.163, -5.357], [-1.579, 8.167, -5.355], [3.153, 5.445, -5.372], [0.006, 5.445, -5.372], [0.003, 0.005, -5.372], [1.583, 2.728, -5.385], [-1.575, 11.808, -4.825], [-4.715, 11.809, -4.834], [-0.003, 9.076, -4.824], [-3.15, 9.081, -4.826], [1.576, 6.349, -4.825], [-1.572, 6.349, -4.826], [3.149, 3.632, -4.829], [0.007, 3.629, -4.834], [-1.573, 11.804, -2.846], [-4.718, 11.804, -2.846], [0.0, 9.08, -2.846], [-3.145, 9.08, -2.846], [1.573, 6.356, -2.846], [-1.573, 6.356, -2.846], [3.145, 3.632, -2.846], [0.0, 3.632, -2.846], [0.0, 10.896, -2.178], [-3.145, 10.896, -2.178], [1.573, 8.172, -2.178], [-1.573, 8.172, -2.178], [3.145, 5.448, -2.178], [0.0, 5.448, -2.178], [0.0, 0.0, -2.178], [1.573, 2.724, -2.178], [0.0, 10.896, -0.286], [-3.145, 10.896, -0.286], [1.573, 8.172, -0.286], [-1.573, 8.172, -0.286], [3.145, 5.448, -0.286], [0.0, 5.448, -0.286], [0.0, 0.0, -0.286], [1.573, 2.724, -0.286], [-1.573, 11.804, 0.286], [-4.718, 11.804, 0.286], [0.0, 9.08, 0.286], [-3.145, 9.08, 0.286], [1.573, 6.356, 0.286], [-1.573, 6.356, 0.286], [3.145, 3.632, 0.286], [0.0, 3.632, 0.286], [-1.573, 11.804, 2.252], [-4.718, 11.804, 2.252], [0.0, 9.08, 2.252], [-3.145, 9.08, 2.252], [1.573, 6.356, 2.252], [-1.573, 6.356, 2.252], [3.145, 3.632, 2.252], [0.0, 3.632, 2.252], [0.0, 10.896, 2.919], [-3.145, 10.896, 2.919], [1.573, 8.172, 2.919], [-1.573, 8.172, 2.919], [3.145, 5.448, 2.919], [0.0, 5.448, 2.919], [0.0, 0.0, 2.919], [1.573, 2.724, 2.919], [0.004, 10.898, 4.803], [-3.141, 10.897, 4.809], [1.571, 8.17, 4.809], [-1.57, 8.171, 4.816], [3.142, 5.45, 4.814], [0.001, 5.446, 4.809], [0.001, 0.002, 4.811], [1.574, 2.726, 4.808], [-1.566, 11.804, 5.384], [-4.716, 11.808, 5.382], [0.004, 9.085, 5.39], [-3.146, 9.08, 5.382], [1.567, 6.355, 5.405], [-1.573, 6.345, 5.387], [3.142, 3.634, 5.394], [-0.001, 3.631, 5.395], [-1.579, 6.329, 7.34], [0.0, 3.63, 7.351], [-4.71, 11.809, 7.335], [-1.55, 11.802, 7.342], [1.556, 6.362, 7.37], [3.14, 3.635, 7.352], [-3.149, 9.082, 7.34], [0.004, 9.104, 7.35], [-1.566, 8.153, 7.948], [0.004, 0.005, 7.991], [-3.164, 5.456, 8.048], [-3.133, 10.904, 7.986], [-1.577, 2.734, 8.028], [1.566, 2.722, 8.034], [-0.009, 5.435, 8.056], [-4.704, 8.186, 8.063], [-1.55, 13.597, 9.864], [-1.567, 8.139, 9.799], [1.502, 8.215, 9.945], [-1.572, 2.734, 9.906], [-3.101, 10.9, 9.864], [1.572, 2.692, 9.924], [-0.026, 5.431, 9.953], [-4.679, 8.208, 9.997], [3.146, 3.634, 10.426], [-0.098, 9.1, 10.521], [1.555, 6.364, 10.48], [-4.699, 11.764, 10.466], [-3.046, 9.103, 10.466], [-1.6, 6.351, 10.496], [-1.571, 11.826, 10.505], [0.012, 3.61, 10.563], [-1.788, 11.986, 12.499], [3.451, 3.476, 12.532], [1.698, 6.566, 12.611], [-1.634, 9.447, 12.269], [-4.54, 11.164, 12.593], [-1.843, 6.519, 12.712], [0.035, 3.462, 12.786], [2.033, 2.263, 14.13], [0.058, 5.7, 14.188], [0.136, 8.275, 15.04], [-1.904, 11.907, 15.005], [2.143, 4.593, 15.242], [-3.485, 8.556, 15.867], [-1.456, 4.934, 16.076], [0.652, 1.306, 16.034], [-1.231, 9.913, 16.61], [0.874, 6.296, 16.723], [3.004, 2.6, 16.657], [-5.558, 9.813, 17.266], [-3.472, 6.175, 17.333], [-1.335, 2.565, 17.37], [-3.278, 11.092, 17.804], [-1.201, 7.537, 17.841], [0.936, 3.865, 17.948], [-0.097, 10.548, 18.919], [1.983, 6.918, 19.025], [4.064, 3.247, 18.987], [-2.537, 6.726, 19.838], [-0.459, 3.073, 19.874], [-4.661, 10.325, 19.792], [-2.391, 9.222, 20.619], [-0.257, 5.621, 20.691], [1.785, 1.937, 20.645]]}, "structure_relaxed_in_r2scan": {"lattice_angstrom": [[4.718, 2.724, 0.0], [-6.291, 10.896, 0.0], [1.846, -2.257, 37.424]], "species": ["Sn", "Sn", "Sn", "Ni", "Ni", "Ni", "Ni", "Ni", "Ni", "Sn", "Sn", "Sn", "Sn", "Sn", "Sn", "Ni", "Al", "Al", "Al", "Al", "Al", "N", "N", "N", "N", "N", "N", "N", "N", "Al", "Al", "Al", "Ga", "Ga", "Ga", "Ga", "Ga", "N", "N", "Ga", "Ga", "N", "N", "N", "N", "N", "N", "Ga", "Al", "Al", "Al", "Al", "Al", "Al", "Al", "Al", "N", "N", "N", "N", "N", "N", "N", "N", "Ga", "Ga", "Ga", "Ga", "Ga", "Ga", "Ga", "Ga", "N", "N", "N", "N", "N", "N", "N", "N", "Al", "Al", "Al", "Al", "Al", "Al", "Al", "Al", "N", "N", "N", "N", "N", "N", "N", "N", "Ga", "Ga", "Ga", "Ga", "Ga", "Ga", "Ga", "Ga", "N", "N", "N", "N", "N", "N", "N", "N", "Al", "Al", "Al", "Al", "Al", "Al", "Al", "Al", "N", "N", "N", "N", "N", "N", "N", "N", "Ga", "Ga", "Ga", "Ga", "Ga", "Ga", "Ga", "Ga", "N", "N", "N", "N", "N", "N", "N", "N", "Al", "Al", "Al", "Al", "Al", "Al", "Al", "Al", "N", "N", "N", "N", "N", "N", "N", "N", "Ni", "Sn", "Sn", "Sn", "Sn", "Sn", "Sn", "Ni", "Ni", "Sn", "Sn", "Sn", "Sn", "Sn", "Sn", "Ni", "Ni", "Ni", "Ni", "Ni", "Ni", "Sn", "Sn", "Sn", "Sn", "Sn", "Sn", "Ni", "Ni", "Ni", "Sn", "Sn", "Sn"], "cartesian_positions_angstrom": [[-1.057, 10.891, -15.589], [1.027, 7.252, -15.565], [3.096, 3.6, -15.633], [0.587, 2.151, -15.133], [-3.533, 9.508, -15.062], [-1.398, 5.796, -15.048], [-3.161, 12.102, -14.556], [1.041, 4.825, -14.532], [-1.046, 8.485, -14.434], [-3.302, 7.175, -13.715], [-5.675, 10.702, -13.544], [-1.427, 3.35, -13.531], [1.732, 2.804, -13.052], [-0.19, 6.491, -12.896], [-2.338, 10.222, -12.905], [-0.142, 9.003, -12.031], [-6.224, 10.9, -10.586], [-1.534, 2.78, -10.587], [1.613, 2.746, -10.43], [-3.132, 10.872, -10.442], [-0.016, 5.471, -10.44], [-0.059, 9.045, -9.861], [3.214, 3.671, -9.981], [-4.687, 11.812, -9.911], [0.025, 3.653, -9.911], [-1.568, 11.827, -9.919], [1.595, 6.347, -9.919], [-3.2, 9.045, -9.875], [-1.632, 6.326, -9.872], [-0.034, 10.863, -10.506], [1.527, 8.158, -10.506], [-1.648, 8.128, -10.441], [3.178, 3.651, -7.979], [1.58, 0.907, -7.939], [0.004, 3.637, -7.939], [-1.57, 11.816, -7.945], [1.584, 6.352, -7.945], [-0.02, 10.887, -7.264], [1.555, 8.158, -7.263], [-3.167, 9.065, -7.911], [-1.597, 6.344, -7.91], [-1.593, 8.161, -7.26], [1.596, 2.737, -7.309], [0.006, 0.008, -7.283], [-1.563, 2.725, -7.283], [-3.14, 10.894, -7.285], [0.001, 5.453, -7.285], [-0.021, 9.067, -7.893], [-0.009, 10.896, -5.368], [-3.146, 10.898, -5.382], [1.568, 8.164, -5.368], [-1.581, 8.167, -5.365], [3.15, 5.446, -5.382], [0.002, 5.446, -5.382], [0.0, 0.004, -5.382], [1.582, 2.729, -5.395], [-1.577, 11.808, -4.812], [-4.717, 11.809, -4.821], [-0.005, 9.077, -4.809], [-3.151, 9.081, -4.812], [1.574, 6.35, -4.812], [-1.574, 6.35, -4.812], [3.148, 3.633, -4.815], [0.005, 3.63, -4.821], [-1.573, 11.804, -2.846], [-4.718, 11.804, -2.846], [0.0, 9.08, -2.846], [-3.145, 9.08, -2.846], [1.573, 6.356, -2.846], [-1.573, 6.356, -2.846], [3.145, 3.632, -2.846], [0.0, 3.632, -2.846], [0.0, 10.896, -2.178], [-3.145, 10.896, -2.178], [1.573, 8.172, -2.178], [-1.573, 8.172, -2.178], [3.145, 5.448, -2.178], [0.0, 5.448, -2.178], [0.0, 0.0, -2.178], [1.573, 2.724, -2.178], [0.0, 10.896, -0.286], [-3.145, 10.896, -0.286], [1.573, 8.172, -0.286], [-1.573, 8.172, -0.286], [3.145, 5.448, -0.286], [0.0, 5.448, -0.286], [0.0, 0.0, -0.286], [1.573, 2.724, -0.286], [-1.573, 11.804, 0.286], [-4.718, 11.804, 0.286], [0.0, 9.08, 0.286], [-3.145, 9.08, 0.286], [1.573, 6.356, 0.286], [-1.573, 6.356, 0.286], [3.145, 3.632, 0.286], [0.0, 3.632, 0.286], [-1.573, 11.804, 2.252], [-4.718, 11.804, 2.252], [0.0, 9.08, 2.252], [-3.145, 9.08, 2.252], [1.573, 6.356, 2.252], [-1.573, 6.356, 2.252], [3.145, 3.632, 2.252], [0.0, 3.632, 2.252], [0.0, 10.896, 2.919], [-3.145, 10.896, 2.919], [1.573, 8.172, 2.919], [-1.573, 8.172, 2.919], [3.145, 5.448, 2.919], [0.0, 5.448, 2.919], [0.0, 0.0, 2.919], [1.573, 2.724, 2.919], [0.005, 10.899, 4.812], [-3.14, 10.898, 4.818], [1.572, 8.171, 4.818], [-1.569, 8.172, 4.824], [3.143, 5.45, 4.822], [0.002, 5.446, 4.818], [0.002, 0.002, 4.82], [1.574, 2.726, 4.816], [-1.564, 11.806, 5.378], [-4.714, 11.809, 5.375], [0.006, 9.087, 5.381], [-3.144, 9.082, 5.374], [1.569, 6.357, 5.396], [-1.571, 6.346, 5.379], [3.144, 3.635, 5.387], [0.001, 3.631, 5.387], [-1.573, 6.332, 7.345], [0.003, 3.629, 7.355], [-4.706, 11.81, 7.341], [-1.548, 11.805, 7.347], [1.56, 6.362, 7.373], [3.142, 3.635, 7.358], [-3.143, 9.085, 7.343], [0.009, 9.106, 7.352], [-1.56, 8.157, 7.936], [0.007, 0.008, 7.979], [-3.158, 5.456, 8.027], [-3.129, 10.907, 7.973], [-1.574, 2.733, 8.015], [1.57, 2.722, 8.02], [-0.004, 5.434, 8.033], [-4.699, 8.189, 8.039], [-1.547, 13.602, 9.868], [-1.561, 8.148, 9.804], [1.514, 8.214, 9.938], [-1.573, 2.734, 9.909], [-3.097, 10.902, 9.87], [1.573, 2.692, 9.927], [-0.02, 5.428, 9.945], [-4.67, 8.214, 9.989], [3.149, 3.63, 10.415], [-0.08, 9.108, 10.49], [1.554, 6.364, 10.458], [-4.694, 11.765, 10.448], [-3.041, 9.108, 10.448], [-1.588, 6.355, 10.458], [-1.562, 11.831, 10.468], [0.012, 3.61, 10.534], [-1.736, 11.989, 12.463], [3.44, 3.463, 12.541], [1.675, 6.612, 12.607], [-1.594, 9.445, 12.307], [-4.572, 11.174, 12.604], [-1.842, 6.52, 12.693], [-0.013, 3.453, 12.791], [1.951, 2.292, 14.117], [0.045, 5.679, 14.179], [0.106, 8.288, 15.058], [-1.884, 11.882, 14.984], [2.135, 4.606, 15.244], [-3.498, 8.552, 15.875], [-1.471, 4.923, 16.084], [0.632, 1.285, 16.047], [-1.28, 9.888, 16.646], [0.833, 6.282, 16.713], [2.979, 2.581, 16.609], [-5.584, 9.789, 17.276], [-3.484, 6.153, 17.355], [-1.369, 2.541, 17.416], [-3.304, 11.088, 17.817], [-1.231, 7.522, 17.865], [0.905, 3.842, 17.956], [-0.123, 10.53, 18.937], [1.942, 6.885, 19.034], [4.018, 3.215, 18.999], [-2.562, 6.688, 19.856], [-0.483, 3.062, 19.898], [-4.687, 10.316, 19.807], [-2.42, 9.206, 20.625], [-0.257, 5.608, 20.673], [1.773, 1.933, 20.643]]}}, {"contact_face": "(100)", "contact_strains_percent": [4.6, 3.4], "area_angstrom2": 68.5, "formula": "Al40Ga32N72Ni21Sn30", "electron_barrier_eV": 2.25, "hole_barrier_eV": 1.94, "interface_energy_J_per_m2": 2.08, "rough_electron_barrier_at_the_opposite_face_eV": 0.67, "k_mesh": [6, 2, 1], "largest_force_eV_per_angstrom": 0.029, "relaxation_settled": true, "thickest_mixed_layer_angstrom": 0.0, "contact_atoms": 51, "contact_atoms_over_3.6_angstrom_from_the_semiconductors": 36, "structure_from_the_learned_potential": {"lattice_angstrom": [[4.718, 2.724, 0.0], [-6.291, 10.896, 0.0], [-0.749, 0.813, 37.483]], "species": ["Ni", "Ni", "Ni", "Ni", "Ni", "Ni", "Sn", "Sn", "Sn", "Sn", "Sn", "Sn", "Ni", "Ni", "Al", "Al", "Al", "Al", "N", "N", "N", "N", "Al", "N", "N", "N", "N", "Al", "Al", "Al", "Ga", "N", "Ga", "Ga", "Ga", "Ga", "N", "N", "N", "N", "N", "N", "N", "Ga", "Ga", "Ga", "Al", "Al", "Al", "Al", "Al", "Al", "Al", "Al", "N", "N", "N", "N", "N", "N", "N", "N", "Ga", "Ga", "Ga", "Ga", "Ga", "Ga", "Ga", "Ga", "N", "N", "N", "N", "N", "N", "N", "N", "Al", "Al", "Al", "Al", "Al", "Al", "Al", "Al", "N", "N", "N", "N", "N", "N", "N", "N", "Ga", "Ga", "Ga", "Ga", "Ga", "Ga", "Ga", "Ga", "N", "N", "N", "N", "N", "N", "N", "N", "Al", "Al", "Al", "Al", "Al", "Al", "Al", "Al", "N", "N", "N", "N", "N", "N", "N", "N", "Ga", "Ga", "Ga", "Ga", "Ga", "Ga", "Ga", "Ga", "N", "N", "N", "N", "N", "N", "N", "N", "Al", "Al", "Al", "Al", "Al", "Al", "Al", "Al", "N", "N", "N", "N", "N", "N", "N", "N", "Ni", "Sn", "Sn", "Sn", "Sn", "Sn", "Sn", "Ni", "Ni", "Ni", "Sn", "Sn", "Sn", "Sn", "Sn", "Sn", "Ni", "Ni", "Ni", "Ni", "Ni", "Ni", "Sn", "Sn", "Sn", "Sn", "Sn", "Sn", "Ni", "Ni", "Ni", "Sn", "Sn", "Sn", "Sn", "Sn", "Sn"], "cartesian_positions_angstrom": [[1.504, 0.855, -15.257], [-2.706, 8.1, -15.088], [-0.614, 4.466, -15.098], [-0.473, 11.782, -14.545], [3.684, 4.563, -14.555], [1.626, 8.178, -14.398], [-0.589, 6.898, -13.438], [-2.858, 10.464, -13.777], [1.356, 3.161, -13.784], [0.382, 0.208, -13.138], [-3.788, 7.482, -12.892], [-1.694, 3.832, -12.906], [-1.348, 11.53, -12.095], [3.03, 3.941, -12.097], [-3.125, 10.863, -10.547], [1.558, 2.753, -10.547], [-4.656, 8.114, -10.343], [-1.586, 2.8, -10.35], [-1.547, 11.801, -9.956], [3.159, 3.652, -9.958], [-1.602, 6.336, -9.899], [1.611, 0.927, -9.984], [4.744, 2.734, -10.455], [0.021, 3.659, -9.898], [-3.112, 9.08, -9.892], [-0.015, 9.017, -9.882], [1.517, 6.372, -9.892], [-1.58, 8.131, -10.477], [-0.036, 5.46, -10.488], [-3.159, 5.442, -10.455], [1.593, 0.918, -7.965], [4.734, 2.731, -7.329], [-3.126, 9.084, -7.901], [0.014, 3.645, -7.906], [-0.005, 9.049, -7.882], [1.546, 6.364, -7.888], [-1.578, 8.159, -7.266], [-0.01, 5.447, -7.269], [-3.147, 5.444, -7.262], [1.579, 2.718, -7.3], [-3.146, 10.902, -7.298], [-1.574, 2.733, -7.307], [-4.71, 8.163, -7.304], [3.143, 3.637, -7.894], [-1.568, 11.796, -7.893], [-1.584, 6.347, -7.896], [0.003, 10.894, -5.372], [-3.146, 10.899, -5.372], [1.574, 8.17, -5.353], [-1.575, 8.168, -5.355], [3.147, 5.449, -5.374], [-0.002, 5.445, -5.356], [0.008, 0.003, -5.383], [1.576, 2.72, -5.374], [-1.571, 11.806, -4.84], [-4.718, 11.803, -4.83], [-0.002, 9.081, -4.824], [-3.149, 9.084, -4.828], [1.574, 6.35, -4.824], [-1.573, 6.354, -4.816], [3.15, 3.63, -4.841], [0.003, 3.625, -4.829], [-1.573, 11.804, -2.846], [-4.718, 11.804, -2.846], [0.0, 9.08, -2.846], [-3.145, 9.08, -2.846], [1.573, 6.356, -2.846], [-1.573, 6.356, -2.846], [3.145, 3.632, -2.846], [0.0, 3.632, -2.846], [0.0, 10.896, -2.178], [-3.145, 10.896, -2.178], [1.573, 8.172, -2.178], [-1.573, 8.172, -2.178], [3.145, 5.448, -2.178], [0.0, 5.448, -2.178], [0.0, 0.0, -2.178], [1.573, 2.724, -2.178], [0.0, 10.896, -0.286], [-3.145, 10.896, -0.286], [1.573, 8.172, -0.286], [-1.573, 8.172, -0.286], [3.145, 5.448, -0.286], [0.0, 5.448, -0.286], [0.0, 0.0, -0.286], [1.573, 2.724, -0.286], [-1.573, 11.804, 0.286], [-4.718, 11.804, 0.286], [0.0, 9.08, 0.286], [-3.145, 9.08, 0.286], [1.573, 6.356, 0.286], [-1.573, 6.356, 0.286], [3.145, 3.632, 0.286], [0.0, 3.632, 0.286], [-1.573, 11.804, 2.252], [-4.718, 11.804, 2.252], [0.0, 9.08, 2.252], [-3.145, 9.08, 2.252], [1.573, 6.356, 2.252], [-1.573, 6.356, 2.252], [3.145, 3.632, 2.252], [0.0, 3.632, 2.252], [0.0, 10.896, 2.919], [-3.145, 10.896, 2.919], [1.573, 8.172, 2.919], [-1.573, 8.172, 2.919], [3.145, 5.448, 2.919], [0.0, 5.448, 2.919], [0.0, 0.0, 2.919], [1.573, 2.724, 2.919], [-0.003, 10.894, 4.82], [-3.144, 10.892, 4.817], [1.569, 8.18, 4.808], [-1.575, 8.175, 4.817], [3.15, 5.451, 4.806], [-0.0, 5.456, 4.803], [0.005, -0.007, 4.808], [1.579, 2.72, 4.803], [-1.575, 11.799, 5.415], [-4.717, 11.796, 5.394], [-0.005, 9.08, 5.415], [-3.151, 9.076, 5.409], [1.572, 6.366, 5.367], [-1.579, 6.361, 5.393], [3.154, 3.626, 5.367], [0.011, 3.638, 5.358], [3.16, 3.625, 7.314], [1.573, 6.374, 7.314], [0.032, 3.652, 7.302], [-1.582, 6.359, 7.353], [-4.722, 11.796, 7.353], [-3.16, 9.072, 7.372], [-0.009, 9.076, 7.386], [-1.581, 11.8, 7.386], [-1.552, 2.737, 7.899], [1.59, 2.723, 7.979], [0.007, 5.466, 7.979], [-1.579, 13.623, 8.047], [-3.146, 5.443, 8.047], [-3.159, 10.883, 8.059], [-1.591, 8.169, 8.06], [-0.011, 10.891, 8.078], [-1.507, 2.762, 9.745], [1.591, 2.762, 9.866], [0.041, 5.447, 9.866], [-0.035, 0.064, 9.948], [-3.108, 5.386, 9.948], [-3.191, 10.891, 9.948], [-1.6, 8.135, 9.948], [-0.017, 10.886, 9.975], [0.026, 3.648, 10.369], [3.112, 3.73, 10.465], [1.64, 6.28, 10.464], [0.002, 9.038, 10.506], [-1.608, 11.828, 10.505], [1.55, 0.949, 10.505], [-1.549, 6.316, 10.507], [-3.17, 9.066, 10.588], [0.039, 3.655, 12.321], [2.214, 4.916, 12.238], [-1.955, 11.932, 12.63], [-0.083, 8.684, 12.633], [1.375, 1.454, 12.675], [-1.199, 5.91, 12.677], [-3.113, 9.098, 12.821], [-3.079, 6.802, 14.168], [-5.086, 10.277, 14.164], [-1.107, 3.008, 14.199], [3.744, 3.331, 15.077], [1.611, 7.047, 15.095], [-0.449, 10.636, 15.219], [-3.675, 11.179, 16.079], [0.498, 3.931, 15.919], [-1.591, 7.575, 16.086], [-1.28, 12.588, 16.722], [2.858, 5.299, 16.68], [0.826, 8.947, 16.748], [-1.657, 9.934, 17.386], [2.512, 2.664, 17.282], [0.414, 6.312, 17.297], [-3.93, 8.623, 17.972], [0.216, 1.381, 17.861], [-1.826, 4.973, 17.894], [-2.385, 11.954, 19.015], [1.783, 4.688, 18.972], [-0.251, 8.318, 19.058], [1.611, 2.164, 19.8], [-0.478, 5.808, 19.88], [-2.537, 9.415, 19.916], [-4.831, 10.516, 20.663], [-0.681, 3.289, 20.648], [-2.719, 6.914, 20.774], [3.012, 2.968, 21.729], [0.87, 6.627, 21.869], [-1.163, 10.177, 21.89]]}, "structure_relaxed_in_r2scan": {"lattice_angstrom": [[4.718, 2.724, 0.0], [-6.291, 10.896, 0.0], [-0.766, 0.786, 37.496]], "species": ["Ni", "Ni", "Ni", "Ni", "Ni", "Ni", "Sn", "Sn", "Sn", "Sn", "Sn", "Sn", "Ni", "Ni", "Al", "Al", "Al", "Al", "N", "N", "N", "N", "Al", "N", "N", "N", "N", "Al", "Al", "Al", "Ga", "N", "Ga", "Ga", "Ga", "Ga", "N", "N", "N", "N", "N", "N", "N", "Ga", "Ga", "Ga", "Al", "Al", "Al", "Al", "Al", "Al", "Al", "Al", "N", "N", "N", "N", "N", "N", "N", "N", "Ga", "Ga", "Ga", "Ga", "Ga", "Ga", "Ga", "Ga", "N", "N", "N", "N", "N", "N", "N", "N", "Al", "Al", "Al", "Al", "Al", "Al", "Al", "Al", "N", "N", "N", "N", "N", "N", "N", "N", "Ga", "Ga", "Ga", "Ga", "Ga", "Ga", "Ga", "Ga", "N", "N", "N", "N", "N", "N", "N", "N", "Al", "Al", "Al", "Al", "Al", "Al", "Al", "Al", "N", "N", "N", "N", "N", "N", "N", "N", "Ga", "Ga", "Ga", "Ga", "Ga", "Ga", "Ga", "Ga", "N", "N", "N", "N", "N", "N", "N", "N", "Al", "Al", "Al", "Al", "Al", "Al", "Al", "Al", "N", "N", "N", "N", "N", "N", "N", "N", "Ni", "Sn", "Sn", "Sn", "Sn", "Sn", "Sn", "Ni", "Ni", "Ni", "Sn", "Sn", "Sn", "Sn", "Sn", "Sn", "Ni", "Ni", "Ni", "Ni", "Ni", "Ni", "Sn", "Sn", "Sn", "Sn", "Sn", "Sn", "Ni", "Ni", "Ni", "Sn", "Sn", "Sn", "Sn", "Sn", "Sn"], "cartesian_positions_angstrom": [[1.515, 0.86, -15.247], [-2.717, 8.12, -15.119], [-0.604, 4.446, -15.135], [-0.452, 11.797, -14.561], [3.707, 4.576, -14.555], [1.654, 8.196, -14.416], [-0.564, 6.907, -13.48], [-2.826, 10.47, -13.788], [1.381, 3.187, -13.795], [0.41, 0.222, -13.13], [-3.692, 7.507, -12.878], [-1.621, 3.906, -12.892], [-1.381, 11.543, -12.081], [3.025, 3.914, -12.079], [-3.128, 10.865, -10.569], [1.556, 2.752, -10.569], [-4.653, 8.114, -10.39], [-1.588, 2.809, -10.392], [-1.548, 11.798, -9.922], [3.155, 3.655, -9.924], [-1.605, 6.337, -9.884], [1.605, 0.925, -9.965], [4.734, 2.73, -10.464], [0.019, 3.651, -9.879], [-3.122, 9.086, -9.875], [-0.026, 9.015, -9.896], [1.506, 6.368, -9.901], [-1.604, 8.125, -10.537], [-0.055, 5.448, -10.544], [-3.152, 5.447, -10.518], [1.593, 0.919, -7.977], [4.73, 2.73, -7.312], [-3.131, 9.084, -7.921], [0.012, 3.643, -7.925], [-0.012, 9.046, -7.925], [1.539, 6.363, -7.929], [-1.58, 8.159, -7.257], [-0.013, 5.448, -7.259], [-3.154, 5.442, -7.261], [1.581, 2.72, -7.283], [-3.144, 10.905, -7.282], [-1.581, 2.733, -7.295], [-4.715, 8.159, -7.292], [3.142, 3.64, -7.929], [-1.567, 11.795, -7.928], [-1.587, 6.347, -7.926], [0.0, 10.892, -5.383], [-3.147, 10.899, -5.38], [1.57, 8.17, -5.369], [-1.576, 8.168, -5.367], [3.143, 5.45, -5.385], [-0.004, 5.447, -5.368], [0.005, 0.003, -5.392], [1.575, 2.721, -5.381], [-1.572, 11.807, -4.822], [-4.719, 11.804, -4.816], [-0.003, 9.08, -4.81], [-3.149, 9.082, -4.815], [1.572, 6.353, -4.81], [-1.576, 6.353, -4.804], [3.149, 3.631, -4.823], [0.0, 3.627, -4.816], [-1.573, 11.804, -2.846], [-4.718, 11.804, -2.846], [0.0, 9.08, -2.846], [-3.145, 9.08, -2.846], [1.573, 6.356, -2.846], [-1.573, 6.356, -2.846], [3.145, 3.632, -2.846], [0.0, 3.632, -2.846], [0.0, 10.896, -2.178], [-3.145, 10.896, -2.178], [1.573, 8.172, -2.178], [-1.573, 8.172, -2.178], [3.145, 5.448, -2.178], [0.0, 5.448, -2.178], [0.0, 0.0, -2.178], [1.573, 2.724, -2.178], [0.0, 10.896, -0.286], [-3.145, 10.896, -0.286], [1.573, 8.172, -0.286], [-1.573, 8.172, -0.286], [3.145, 5.448, -0.286], [0.0, 5.448, -0.286], [0.0, 0.0, -0.286], [1.573, 2.724, -0.286], [-1.573, 11.804, 0.286], [-4.718, 11.804, 0.286], [0.0, 9.08, 0.286], [-3.145, 9.08, 0.286], [1.573, 6.356, 0.286], [-1.573, 6.356, 0.286], [3.145, 3.632, 0.286], [0.0, 3.632, 0.286], [-1.573, 11.804, 2.252], [-4.718, 11.804, 2.252], [0.0, 9.08, 2.252], [-3.145, 9.08, 2.252], [1.573, 6.356, 2.252], [-1.573, 6.356, 2.252], [3.145, 3.632, 2.252], [0.0, 3.632, 2.252], [0.0, 10.896, 2.919], [-3.145, 10.896, 2.919], [1.573, 8.172, 2.919], [-1.573, 8.172, 2.919], [3.145, 5.448, 2.919], [0.0, 5.448, 2.919], [0.0, 0.0, 2.919], [1.573, 2.724, 2.919], [-0.004, 10.894, 4.829], [-3.144, 10.893, 4.826], [1.569, 8.181, 4.817], [-1.575, 8.175, 4.826], [3.151, 5.452, 4.814], [-0.001, 5.457, 4.811], [0.005, -0.007, 4.817], [1.579, 2.72, 4.811], [-1.574, 11.8, 5.407], [-4.716, 11.798, 5.386], [-0.005, 9.081, 5.407], [-3.151, 9.078, 5.403], [1.573, 6.366, 5.359], [-1.578, 6.362, 5.385], [3.154, 3.628, 5.359], [0.013, 3.64, 5.35], [3.162, 3.626, 7.317], [1.575, 6.376, 7.317], [0.035, 3.653, 7.305], [-1.581, 6.361, 7.358], [-4.719, 11.796, 7.358], [-3.159, 9.073, 7.38], [-0.008, 9.078, 7.392], [-1.58, 11.801, 7.392], [-1.549, 2.739, 7.886], [1.592, 2.725, 7.962], [0.01, 5.466, 7.961], [-1.577, 13.625, 8.03], [-3.144, 5.444, 8.029], [-3.156, 10.885, 8.044], [-1.589, 8.17, 8.043], [-0.01, 10.892, 8.065], [-1.501, 2.767, 9.744], [1.592, 2.762, 9.865], [0.041, 5.448, 9.864], [-0.032, 0.066, 9.946], [-3.106, 5.391, 9.945], [-3.19, 10.894, 9.95], [-1.598, 8.136, 9.949], [-0.016, 10.888, 9.979], [0.031, 3.652, 10.344], [3.115, 3.734, 10.441], [1.644, 6.282, 10.44], [0.007, 9.039, 10.488], [-1.607, 11.833, 10.488], [1.55, 0.955, 10.481], [-1.545, 6.315, 10.48], [-3.167, 9.069, 10.562], [0.039, 3.656, 12.317], [2.208, 4.914, 12.241], [-1.992, 11.956, 12.632], [-0.085, 8.639, 12.632], [1.372, 1.447, 12.689], [-1.208, 5.916, 12.689], [-3.085, 9.111, 12.829], [-3.096, 6.821, 14.16], [-5.069, 10.25, 14.154], [-1.104, 3.007, 14.214], [3.716, 3.319, 15.061], [1.592, 7.028, 15.08], [-0.476, 10.614, 15.204], [-3.682, 11.166, 16.083], [0.489, 3.928, 15.946], [-1.602, 7.566, 16.086], [-1.295, 12.581, 16.692], [2.835, 5.285, 16.675], [0.822, 8.935, 16.724], [-1.659, 9.936, 17.424], [2.506, 2.651, 17.309], [0.395, 6.296, 17.318], [-3.933, 8.607, 17.98], [0.211, 1.38, 17.854], [-1.838, 4.965, 17.894], [-2.379, 11.952, 19.032], [1.793, 4.683, 19.006], [-0.252, 8.308, 19.061], [1.6, 2.15, 19.814], [-0.485, 5.788, 19.889], [-2.546, 9.396, 19.932], [-4.854, 10.499, 20.633], [-0.702, 3.25, 20.627], [-2.733, 6.89, 20.752], [2.991, 2.945, 21.762], [0.874, 6.603, 21.892], [-1.166, 10.168, 21.911]]}}], "notes_on_the_results": {"notes": ["the search could add or remove atoms at the chemical potentials given, as if from a reservoir, and the interface energy includes what that gained; had the two crystals been their only source, with pure elements left over or the alloy's proportions shifted, the same cells would give 2.09 J/m², or less if those elements reacted in turn"]}, "run_times": ["structure search with the learned potential PET-MAD, 2 runs (193 to 195 atoms): 629 to 806 s each on 16 vCPUs (Intel Xeon).", "r²SCAN relaxation in our DFT code, 2 runs (193 to 195 atoms): 523 to 529 s each on 16 vCPUs (AMD EPYC).", "r²SCAN single point in our DFT code (193 atoms): 1,516 s on 16 vCPUs (AMD EPYC).", "r²SCAN single point in our DFT code (195 atoms): 163 s on 16 vCPUs (AMD EPYC)."]}